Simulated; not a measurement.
{"formula": "PbInSe2Br", "space_group": "P2_1/m", "property": "spin–orbit splittings at the band edges", "method": {"name": "r²SCAN with spin–orbit coupling", "program": "dft", "known_error": "In our tests on 11 semiconductors with no atom heavier than tellurium, r²SCAN's split-off energies were typically 5% under the measured ones (in Carrier and Wei, arXiv:cond-mat/0403409), while its gaps are usually too narrow, and its spin splittings have had only one test against measurement (Sakano et al., arXiv:1205.3005)."}, "notes": ["The bands, and so the gap, were made self-consistent with spin–orbit coupling, with no atom moved.", "The crystal has an inversion, which with time reversal keeps every level twofold, so no band's spins are split.", "Coordinates of k are in the reciprocal axes of the conventional cell."], "caution": "The crystal's structure or ground state is in some doubt; see the notes after the results.", "structure": {"cell": {"a": 6.434, "b": 5.83, "c": 8.206, "beta": 97.36}, "sites": [["Pb", "2e", 0.255, 0.25, 0.4092], ["In", "2e", 0.0782, 0.25, 0.8526], ["Se", "2e", 0.8726, 0.25, 0.5606], ["Se", "2e", 0.933, 0.25, 0.1288], ["Br", "2e", 0.4661, 0.25, 0.8057]], "relaxed_in": "r²SCAN+rVV10", "starting_structure": "a calculated one from the Alexandria database"}, "values": {"r²SCAN_gap_without_the_coupling_eV": 1.41, "r²SCAN_gap_with_the_coupling_eV": 1.34, "valence_top_at": "near k = (0, 0.36, 0.5)", "conduction_bottom_at": "near k = (0.26, 0, 0.04)", "valence_spin_splitting_meV": 0, "valence_spin_splitting_coefficient_α_eV_Å": 0, "conduction_spin_splitting_meV": 0, "conduction_spin_splitting_coefficient_α_eV_Å": 0}, "ground_state": {"method": "r²SCAN+rVV10", "program": "dft", "energy_above_hull_meV_per_atom": 72, "magnetic_order": "none"}, "notes_on_the_results": {"notes": ["Without the coupling, neither edge is a threefold level that lies clear of the other bands, so no split-off energy is given.", "The remaining notes are on the crystal's structure and ground state.", "Spin–orbit coupling narrows the gap in r²SCAN+rVV10 little, if at all. In our tests on such compounds of Pb, Bi or Po, that gap was typically 20 to 30% narrower than HSE06's, which may itself be too wide."]}, "run_times": {"this_property": ["r²SCAN single point, 2 runs (10 atoms): 20 s (36 k-points) and 39 s (150 k-points) on 4 vCPUs (Intel Xeon).", "r²SCAN single point with band energies (10 atoms, 36 k-points, bands at 93 k-points): 20 s on 16 vCPUs (Intel Xeon).", "r²SCAN single point with band energies, 2 runs (10 atoms, 36 k-points): 17 s (bands at 33 k-points) and 21 s (bands at 37 k-points) on 4 vCPUs (Intel Xeon).", "r²SCAN+SOC single point with band energies (10 atoms, 36 k-points, with a search for the band edges over many further k-points): 24 s on 16 vCPUs (Intel Xeon).", "Together these used 18 vCPU-minutes."]}}